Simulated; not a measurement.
{"formula": "RbVO2(SeO4)·3H2O", "space_group": "P2_1", "property": "Bader charges", "method": {"name": "r²SCAN, with Bader's analysis of the density", "program": "our DFT code", "known_error": "In our tests on over 100 crystals, our DFT code's and VASP's mean charges of an element differed by 0.01 e in the median, and by about 0.3 e at most, in perchlorates, where our DFT code's match a calculation with all the electrons."}, "notes": ["Sites are numbered by element in the order of the structure's list, and are given only where an element's atoms differ by 0.05 e or more.", "A Bader charge is not an oxidation state: in a salt it's usually smaller, and in an alloy it also counts how the atoms share the space.", "Our own script averages the atoms' charges, and gives any maximum of the density on a bond between two like atoms of a non-metal or metalloid to those atoms.", "The remaining notes are on the crystal's structure and ground state.", "In a chromate or an alkali metal's vanadate, the gap in r²SCAN can be too wide, as four were by 15 to 23% in our tests."], "structure": {"cell": {"a": 6.376, "b": 9.924, "c": 6.855, "beta": 108.15}, "sites": [["Rb", "2a", 0.1795, 0.0012, 0.1766], ["V", "2a", 0.1239, 0.3469, 0.3886], ["H", "2a", 0.0258, 0.114, 0.6453], ["H", "2a", 0.1872, 0.6162, 0.2774], ["H", "2a", 0.2771, 0.5522, 0.6913], ["H", "2a", 0.3201, 0.4205, 0.8134], ["H", "2a", 0.3925, 0.6782, 0.0878], ["H", "2a", 0.4739, 0.203, 0.6876], ["Se", "2a", 0.4188, 0.8511, 0.7336], ["O", "2a", 0.047, 0.297, 0.1531], ["O", "2a", 0.066, 0.5594, 0.294], ["O", "2a", 0.1655, 0.8778, 0.5705], ["O", "2a", 0.1863, 0.2073, 0.5236], ["O", "2a", 0.2191, 0.4607, 0.6898], ["O", "2a", 0.3773, 0.7112, 0.2157], ["O", "2a", 0.4313, 0.401, 0.415], ["O", "2a", 0.4525, 0.6916, 0.7909], ["O", "2a", 0.4686, 0.9469, 0.9338]], "relaxed_in": "r²SCAN", "starting_structure": "a calculated one from the Materials Project"}, "values": {"mean_charges_e": {"Rb": 0.91, "V": 2.3, "H": 0.63, "Se": 2.98, "O": -1.11}, "charges_of_unlike_sites_e": {"O1": -0.85, "O2": -1.27, "O3": -1.12, "O4": -0.94, "O5": -1.24, "O6": -1.22, "O7": -1.11, "O8": -1.11, "O9": -1.1}, "mean_basin_volumes_Å3": {"Rb": 25.8, "V": 6.7, "H": 1.9, "Se": 8.2, "O": 16.7}}, "ground_state": {"method": "r²SCAN", "program": "our DFT code", "energy_above_hull_meV_per_atom": 1, "magnetic_order": "none"}, "run_times": {"this_property": ["Our DFT code, r²SCAN single point with Bader charges (36 atoms, 96 k-points): 25 s on 16 vCPUs (AMD EPYC)."]}}